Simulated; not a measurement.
{"formula": "GaVO4", "space_group": "Cmcm", "property": "point defect", "of": {"defect": "interstitial H"}, "method": {"name": "r²SCAN supercell at one k-point, searched from several starting structures in PBEsol, corrected for its size, and set against HSE06's band edges", "program": "VASP 6.6.1, with our DFT code for the band edges and the permittivity, and pydefect 0.10.1 for the correction", "known_error": "This sort of defect wasn't checked systematically, but donors' levels deeper than 0.1 eV were 0.4 eV from measured ones on average, and anion vacancies' 0.6 eV; formation energies were 0.5 eV off for Schottky and Frenkel pairs, nearly all in halides, and a like calculation of neutral oxygen vacancies was 0.8 eV off."}, "notes": ["Charges from +1 to −1 were calculated, in a supercell of 96 atoms whose images lie 11.2 Å apart. There, at one mean-value k-point, away from Γ, VASP relaxed twelve defect structures with PBEsol, and then, with r²SCAN, the best at each charge that the defect held. A relaxation stops, often at its first step in the second functional, once it is predicted to gain under 4 meV more in the first or 8 meV in the second, and that gain is counted. One that runs out of steps may have up to 50 meV left. The size correction (after Kumagai and Oba) uses a static permittivity of 8.9 to 12.8 by axis.", "Only its likeliest places were calculated, so a lower one may have been missed. Only the nearest neighbours are listed, so longer bonds may be left out. In such a compound of V, HSE06's gap may be too wide as well as too narrow, and the levels' depths err with it. The edges' error also passes into the formation energies of charged states, and of those with a shallow or localised carrier.", "The remaining notes are on the crystal's structure and ground state.", "In our tests on thirteen oxides of pentavalent V, the gap in r²SCAN was from 13% narrower than the measured one to 30% wider, and more often wider."], "values": {"host_band_gap_eV": 4.76, "stable_charges": [1, 0], "transition_levels": [{"charges": "+1/0", "above_valence_band_eV": 3.3, "below_conduction_band_eV": 1.46}], "formation_energy_with_fermi_level_at_valence_band_top_eV": {"+1": -2.14, "0": 1.16, "-1": 6.47}, "formation_energy_with_fermi_level_in_mid_gap_eV": 0.24, "growth_for_these_energies": {"favours_the_defect": "most", "chemical_potentials_from_elements_at_0_K_eV": {"H": -0.83}, "in_equilibrium_with": ["solid Ga₂O₃ from the Materials Project", "solid V₆O₁₃ from the Materials Project", "solid GaO(OH) from the Materials Project"]}, "unpaired_electrons": {"+1": 0, "0": 1}, "capture_of_a_carrier": {"charge_before": 0, "captures": "hole", "zero_phonon_line_eV": 3.3, "relaxation_energy_eV": 0.91, "mean_phonon_energy_meV": 87, "huang_rhys_factor": 10.4, "classical_barrier_to_nonradiative_capture_eV": 1.59, "emission_peak_if_radiative_eV": 2.4, "emission_width_at_300_K_eV": 0.68}}, "structure": {"cell": {"a": 5.576, "b": 8.194, "c": 6.017}, "sites": [["Ga", "4a", 0, 0, 0], ["V", "4c", 0, 0.3579, 0.25], ["O", "8f", 0, 0.238, 0.0297], ["O", "8g", 0.2338, 0.9794, 0.25]], "relaxed_in": "r²SCAN", "starting_structure": "a calculated one from the Alexandria database"}, "ground_state": {"method": "r²SCAN", "program": "our DFT code", "energy_above_hull_meV_per_atom": 0, "magnetic_order": "none"}, "notes_on_the_results": {"notes": ["Aligned by the mean electrostatic potential, HSE06's valence-band top lies 0.72 eV below r²SCAN's, and its conduction-band bottom 0.52 eV above r²SCAN's, whose gap is 3.52 eV with the supercell's settings. Unless it is said below, a deep level stays put while those edges move, so its depth changes by that edge's shift.", "At a charge of +1, it has 1 O at 0.99 Å. At a charge of 0, with one unpaired electron and 88% of the atoms' spin on one V, it has 1 O at 0.99 Å.", "At a charge of −1 it or the atoms near it can rearrange, but the best such structure that was found misses being stable by 0.55 eV where it comes nearest: it has 2 V at 1.74 Å.", "From H₂ gas at 1000 K and 1 bar, whatever else that would form, H⁺ costs −2.26 eV with the Fermi level at the valence-band top.", "At a charge of 0 the defect can capture a hole from the valence-band top, which frees 3.30 eV. The atoms then move, by 1.5 amu^½ Å in mass-weighted distance, and give 0.91 eV to phonons, so the emission peaks at 2.40 eV. Of that relaxation, 0.26 eV is the correction for the cell's size, mostly for the ions' polarisation beyond it. The motion and its forces are only those within the cell. By the forces that set off that motion, the phonons' mean energy is 87 meV, and so the Huang–Rhys factor is 10. That makes the band 0.66 eV wide at half its height in the cold, and 0.68 eV at 300 K. The two states' parabolas cross 1.6 eV up, which is the classical barrier to capture without light. Any error in HSE06's gap passes into these energies. Stiff modes rule the phonons' mean energy, so the Huang–Rhys factor is a lower bound. The hole is taken from its band's edge, though by this method it first traps itself in this crystal, by 0.16 eV, which would lower the zero-phonon line by as much. In our tests in GaN, this method's emission peaks were 0.15 to 0.9 eV too low.", "H₂ and O₂ are taken as no richer than at 1000 K and 1 bar, and all else is at 0 K. Steam and hydrogen's other gaseous compounds are counted only as solids at 0 K, so in a crystal that hydrogen reduces easily the true formation energy is higher. With the Fermi level less than 2.14 eV above the valence-band top its energy is below zero, so it would form until it had pushed the Fermi level back."]}, "run_times": {"this_property": ["Our DFT code, r²SCAN single point (12 atoms, 60 k-points): 12 s on 4 vCPUs (Intel Xeon).", "Our DFT code, HSE06 single point with band energies (12 atoms, 45 k-points, bands at 3 k-points): 28 s on 16 vCPUs (AMD EPYC).", "Our DFT code, r²SCAN single point with band energies (12 atoms, 180 k-points, bands at 4 k-points): 15 s on 4 vCPUs (Intel Xeon).", "Our DFT code, r²SCAN DFPT Γ-point phonons, permittivity and Born charges with their ground state (12 atoms, 60 k-points, further k-points of its own for the field's response): 12 s on 16 vCPUs (AMD EPYC).", "pydefect, finite-size charge corrections, 14 runs: 3 to 4 s each on 4 vCPUs (AMD EPYC), summing to 43 s.", "Its runs, timed or not, include those on the perfect crystal, and any on an element, but not those behind its hull of competing phases."]}}